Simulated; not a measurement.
{"formula": "SrPuO2I", "space_group": "P2_1/m", "property": "magnetic ground state among collinear orders", "method": {"name": "r²SCAN+rVV10", "program": "dft", "known_error": "On compounds of Ce, Yb and the actinides in our tests, it told rightly whether a magnet has a net moment or is an antiferromagnet in 29 of 41, and gave moments to 30 of 43 that have no magnetic order."}, "notes": ["The moments are spins alone, and a site's is that within a sphere whose radius is about 0.4 of its atom's shortest bond.", "A label such as O2 counts that element's sites, in the structure's order.", "The values with spin–orbit coupling rest on a further run, with no atom moved and the spins started along c. All the others leave it out. A small change in an actinide's spin doesn't show that the coupling matters little.", "A partly filled 5f shell has several states in r²SCAN, and a calculation can end in one that is up to 0.1 eV per atom above the lowest, with another gap and another ranking of the magnetic orders.", "The moments on plutonium are the spins alone, without the orbital moment, which opposes the spin and is usually as large or larger. The real moments on plutonium, and their order, may be quite different, or they may vanish. With five 5f electrons plutonium's real moment is about 1 μB at most, and with six it is zero, so a larger spin here doesn't mean a larger real moment.", "r²SCAN puts the filled 5f levels of plutonium too high and the empty ones too low, so the real gap may be much wider than r²SCAN's, as it was by 1.5 to 2 eV in our tests of three dioxides.", "With spin–orbit coupling a gap in r²SCAN+rVV10 is usually too narrow, so it needn't be nearer the real one than the gap without."], "caution": "Some of these results are doubtful; see the notes after them.", "structure": {"cell": {"a": 7.281, "b": 4.3, "c": 8.069, "beta": 106.39}, "sites": [["Sr", "2e", 0.1582, 0.25, 0.418], ["Pu", "2e", 0.1513, 0.25, 0.9118], ["O", "2e", 0.9666, 0.25, 0.0998], ["O", "2e", 0.9933, 0.25, 0.6434], ["I", "2e", 0.5438, 0.25, 0.2543]], "relaxed_in": "r²SCAN+rVV10", "starting_structure": "a calculated one from the Alexandria database"}, "values": {"magnetic_order": "antiferromagnetic", "kind_of_order_is_decided_in_this_method": true, "net_moment_μB_per_formula_unit": 0.0, "site_moments_μB": {"Pu": [4.1, -4.1], "O2": [0.04, -0.04]}, "with_spin_orbit": {"sizes_of_spin_moments_μB": {"Pu": 3.94}}, "without_it_on_the_same_k_points": {"sizes_of_spin_moments_μB": {"Pu": 4.1}}, "list_of_orders": [{"order": "spins opposed in none of the Pu–Pu pairs at 3.64 Å, all at 5.32 Å and all at 6.74 Å", "energy_meV_per_magnetic_atom": -2.3}, {"order": "spins opposed in none of the Pu–Pu pairs at 3.64 Å, all at 5.32 Å and none at 6.74 Å", "energy_meV_per_magnetic_atom": -1.9}, {"order": "the ground state's order (spins opposed in all of the Pu–Pu pairs at 3.64 Å, all at 5.32 Å and none at 6.74 Å)", "energy_meV_per_magnetic_atom": -1.9}, {"order": "spins opposed in all of the Pu–Pu pairs at 3.64 Å, all at 5.32 Å and all at 6.74 Å", "energy_meV_per_magnetic_atom": -1.6}, {"order": "parallel spins", "energy_meV_per_magnetic_atom": 0}]}, "ground_state": {"method": "r²SCAN+rVV10", "program": "dft", "energy_above_hull_meV_per_atom": 30}, "notes_on_the_results": {"notes": ["By their coarse meshes of k-points, the list's energies can be several meV off.", "Spins are opposed in all of the Pu–Pu pairs at 3.64 Å and in none at 4.30 Å. The spins form (001) layers 1.4 to 6.4 Å apart, two up and two down.", "This is the lowest state found from 11 collinear starts. The list's distances and energies, per Pu, are from rougher runs with fewer k-points, on the structure relaxed from parallel spins. With the full k-points, and relaxed only where that promised a gain, this state lies 1.8 meV per Pu below parallel spins. Relaxing this order promised next to no gain, so its structure is the one to which the parallel start relaxed. The order that is lowest in the list has no final run to set against this one, so the pattern of the opposed spins is in doubt. The list leaves out further states, from +0.2 up."]}}